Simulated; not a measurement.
{"formula": "Sr2Ti6O11N2", "space_group": "Cm", "property": "band gap under pressure", "method": {"name": "r²SCAN, from cells of slightly less and more volume with the shape and atoms relaxed, at 0 K", "program": "dft", "known_error": "In our tests of r²SCAN on nine mostly stiff crystals without moments, the gap's dE/d ln V was on average 1.0 eV from the measured one and its dE/dP 7 meV per GPa, though a soft crystal's error per GPa can be many times that."}, "notes": ["The remaining notes are on the crystal's structure and ground state.", "The gap in r²SCAN is typically 20 to 30% too narrow, by our tests."], "caution": "Some of these results are doubtful; see the notes after them.", "values": {"gap_slope_with_pressure_meV_per_GPa": -14.5, "gap_slope_with_log_volume_eV": 1.93, "least_direct_gap_slope_with_log_volume_eV": null, "hydrostatic_bulk_modulus_GPa": 134}, "structure": {"cell": {"a": 14.982, "b": 3.824, "c": 9.261, "beta": 99.4}, "sites": [["Sr", "2a", 0, 0, 0], ["Sr", "2a", 0.0927, 0, 0.5422], ["Ti", "2a", 0.3088, 0, 0.0265], ["Ti", "2a", 0.3742, 0, 0.3619], ["Ti", "2a", 0.4179, 0, 0.69], ["Ti", "2a", 0.663, 0, 0.8671], ["Ti", "2a", 0.7057, 0, 0.2225], ["Ti", "2a", 0.7765, 0, 0.5583], ["O", "2a", 0.178, 0, 0.9127], ["O", "2a", 0.2421, 0, 0.2177], ["O", "2a", 0.3761, 0, 0.8826], ["O", "2a", 0.4119, 0, 0.1729], ["O", "2a", 0.4773, 0, 0.5007], ["O", "2a", 0.5388, 0, 0.8021], ["O", "2a", 0.6045, 0, 0.0955], ["O", "2a", 0.6681, 0, 0.4005], ["O", "2a", 0.7801, 0, 0.0332], ["O", "2a", 0.8447, 0, 0.3562], ["O", "2a", 0.9062, 0, 0.6873], ["N", "2a", 0.3072, 0, 0.5422], ["N", "2a", 0.6985, 0, 0.6906]], "relaxed_in": "r²SCAN", "starting_structure": "a calculated one from the Materials Project"}, "ground_state": {"method": "r²SCAN", "program": "dft", "energy_above_hull_meV_per_atom": 41, "band_gap_eV": 2.17, "magnetic_order": "none"}, "notes_on_the_results": {"notes": ["With 2% less and more volume (steps of 0.02 in ln V), and the shape and atoms relaxed, the pressure changes by +2.81 and −2.53 GPa, which is a bulk modulus of 134 GPa. Each 1% of volume changes a by 0.55%, b by 0.14% and c by 0.36%, and the angles too.", "The r²SCAN gap changes by −42 meV when squeezed and by +35 meV when stretched, so dE/d ln V is 1.93 eV and dE/dP is −14.5 meV per GPa.", "The least direct gap changes by −1 meV when squeezed and by −7 meV when stretched. Those make no single slope. The squeezed side alone gives a dE/d ln V of 0.04 eV and the stretched side −0.37, and neither counts as a result."]}, "run_times": {"this_property": ["r²SCAN relaxation in a fixed cell, 7 runs (21 atoms, 144 k-points): from 27 s (4 steps) to 58 s (6 steps) on 16 vCPUs (AMD EPYC), summing to 5.0 min.", "r²SCAN single point with band energies, 3 runs (21 atoms, bands at 32 k-points): from 8 s to 11 s (both of those: 36 k-points) on 16 vCPUs (AMD EPYC), summing to 28 s.", "Together these used 87 vCPU-minutes."]}}